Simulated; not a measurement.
{"formula": "Ba4In6O13", "space_group": "Iba2", "property": "infrared spectrum", "method": {"name": "r²SCAN, from the harmonic vibrations at Γ and the Born charges", "program": "dft", "known_error": "In our tests of r²SCAN on 200 measured infrared and Raman lines of 41 crystals, half of the frequencies were within 1.6% and nine in ten within 7%, soft ones worst, but no intensity was compared with a measurement."}, "notes": ["By symmetry, the optical modes are 34A2, seen in Raman spectra alone; and 33A1 + 34B1 + 34B2, seen in both Raman and infrared spectra.", "Only a few kinds of bond are examined in naming a mode's motion, so it may also stretch others.", "The lines are at their harmonic, transverse frequencies. Stability away from Γ wasn't calculated. Intensities are areas, averaged over directions and for a mole of the formula as it's written. A relative one has the largest as 100, and is null where symmetry forbids the line. Brackets give the direction of the field that is absorbed. Only the main shares of the kinetic energy are given.", "The remaining notes are on the crystal's structure and ground state.", "The gap of an oxide of Zn, Cd, In or tetravalent Sn in r²SCAN is often half the real one."], "structure": {"cell": {"a": 11.88, "b": 21.009, "c": 5.822}, "sites": [["Ba", "8c", 0.1234, 0.3362, 0], ["Ba", "8c", 0.1313, 0.1559, 0.007], ["In", "8c", 0.1061, 0.4523, 0.5023], ["In", "8c", 0.124, 0.2471, 0.5014], ["In", "8c", 0.1284, 0.0368, 0.5635], ["O", "4a", 0, 0, 0.2895], ["O", "8c", 0.0035, 0.2404, 0.7581], ["O", "8c", 0.0774, 0.4545, 0.8696], ["O", "8c", 0.117, 0.3547, 0.4813], ["O", "8c", 0.1322, 0.1319, 0.4981], ["O", "8c", 0.2195, 0.0351, 0.8968], ["O", "8c", 0.2492, 0.2472, 0.2497]], "relaxed_in": "r²SCAN", "starting_structure": "a calculated one from the Materials Project"}, "values": {"infrared_active_lines": 101, "strongest_line_cm-1": 284, "its_intensity_km_per_mol": 1315, "total_intensity_km_per_mol": 15194, "highest_polar_longitudinal_frequency_cm-1": 731, "lines": [{"frequency_cm-1": 53, "symmetry": "A1 (∥ c)", "relative_intensity": 0, "raman_active": true, "kinetic_energy": "Ba 65%, In 29%"}, {"frequency_cm-1": 54, "symmetry": "B1 (∥ a)", "relative_intensity": 3, "raman_active": true, "kinetic_energy": "Ba 50%, In 41%"}, {"frequency_cm-1": 61, "symmetry": "A1 (∥ c)", "relative_intensity": 0, "raman_active": true, "kinetic_energy": "In 71%, O 18%"}, {"frequency_cm-1": 66, "symmetry": "B2 (∥ b)", "relative_intensity": 2, "raman_active": true, "kinetic_energy": "In 39%, Ba 31%, O 30%"}, {"frequency_cm-1": 67, "symmetry": "B1 (∥ a)", "relative_intensity": 1, "raman_active": true, "kinetic_energy": "In 48%, Ba 44%"}, {"frequency_cm-1": 69, "symmetry": "A1 (∥ c)", "relative_intensity": 2, "raman_active": true, "kinetic_energy": "In 55%, Ba 32%"}, {"frequency_cm-1": 71, "symmetry": "B1 (∥ a)", "relative_intensity": 0, "raman_active": true, "kinetic_energy": "In 67%, Ba 19%"}, {"frequency_cm-1": 73, "symmetry": "A2", "relative_intensity": null, "raman_active": true, "kinetic_energy": "Ba 95%"}, {"frequency_cm-1": 77, "symmetry": "B2 (∥ b)", "relative_intensity": 0, "raman_active": true, "kinetic_energy": "Ba 84%"}, {"frequency_cm-1": 78, "symmetry": "A2", "relative_intensity": null, "raman_active": true, "kinetic_energy": "Ba 81%"}, {"frequency_cm-1": 81, "symmetry": "A1 (∥ c)", "relative_intensity": 0, "raman_active": true, "kinetic_energy": "Ba 68%, In 20%"}, {"frequency_cm-1": 83, "symmetry": "A2", "relative_intensity": null, "raman_active": true, "kinetic_energy": "Ba 43%, In 42%"}, {"frequency_cm-1": 85, "symmetry": "B2 (∥ b)", "relative_intensity": 0, "raman_active": true, "kinetic_energy": "Ba 78%, In 19%"}, {"frequency_cm-1": 86, "symmetry": "B1 (∥ a)", "relative_intensity": 0, "raman_active": true, "kinetic_energy": "Ba 47%, In 46%"}, {"frequency_cm-1": 88, "symmetry": "B2 (∥ b)", "relative_intensity": 3, "raman_active": true, "kinetic_energy": "Ba 54%, In 31%"}, {"frequency_cm-1": 91, "symmetry": "A1 (∥ c)", "relative_intensity": 0, "raman_active": true, "kinetic_energy": "Ba 70%, In 16%"}, {"frequency_cm-1": 92, "symmetry": "A2", "relative_intensity": null, "raman_active": true, "kinetic_energy": "Ba 93%"}, {"frequency_cm-1": 92, "symmetry": "B2 (∥ b)", "relative_intensity": 3, "raman_active": true, "kinetic_energy": "In 56%, Ba 33%"}, {"frequency_cm-1": 92, "symmetry": "B1 (∥ a)", "relative_intensity": 0, "raman_active": true, "kinetic_energy": "Ba 64%, In 30%"}, {"frequency_cm-1": 95, "symmetry": "B1 (∥ a)", "relative_intensity": 1, "raman_active": true, "kinetic_energy": "Ba 64%, In 24%"}, {"frequency_cm-1": 100, "symmetry": "A1 (∥ c)", "relative_intensity": 0, "raman_active": true, "kinetic_energy": "Ba 60%, In 28%"}, {"frequency_cm-1": 101, "symmetry": "B2 (∥ b)", "relative_intensity": 0, "raman_active": true, "kinetic_energy": "Ba 51%, In 41%"}, {"frequency_cm-1": 105, "symmetry": "A2", "relative_intensity": null, "raman_active": true, "kinetic_energy": "Ba 81%"}, {"frequency_cm-1": 106, "symmetry": "B2 (∥ b)", "relative_intensity": 6, "raman_active": true, "kinetic_energy": "Ba 42%, In 37%, O 21%"}, {"frequency_cm-1": 109, "symmetry": "A2", "relative_intensity": null, "raman_active": true, "kinetic_energy": "In 56%, Ba 40%"}, {"frequency_cm-1": 114, "symmetry": "B1 (∥ a)", "relative_intensity": 3, "raman_active": true, "kinetic_energy": "Ba 58%, In 28%"}, {"frequency_cm-1": 115, "symmetry": "A1 (∥ c)", "relative_intensity": 0, "raman_active": true, "kinetic_energy": "O 55%, Ba 36%"}, {"frequency_cm-1": 116, "symmetry": "A2", "relative_intensity": null, "raman_active": true, "kinetic_energy": "Ba 56%, In 41%"}, {"frequency_cm-1": 116, "symmetry": "B1 (∥ a)", "relative_intensity": 8, "raman_active": true, "kinetic_energy": "Ba 49%, In 37%"}, {"frequency_cm-1": 116, "symmetry": "B2 (∥ b)", "relative_intensity": 5, "raman_active": true, "kinetic_energy": "Ba 55%, In 36%"}, {"frequency_cm-1": 120, "symmetry": "A2", "relative_intensity": null, "raman_active": true, "kinetic_energy": "In 72%, Ba 23%"}, {"frequency_cm-1": 121, "symmetry": "A1 (∥ c)", "relative_intensity": 0, "raman_active": true, "kinetic_energy": "Ba 39%, In 37%, O 24%"}, {"frequency_cm-1": 124, "symmetry": "B2 (∥ b)", "relative_intensity": 2, "raman_active": true, "kinetic_energy": "In 70%, Ba 24%"}, {"frequency_cm-1": 124, "symmetry": "B1 (∥ a)", "relative_intensity": 2, "raman_active": true, "kinetic_energy": "Ba 72%, In 18%"}, {"frequency_cm-1": 132, "symmetry": "B1 (∥ a)", "relative_intensity": 22, "raman_active": true, "kinetic_energy": "In 52%, Ba 33%, O 15%"}, {"frequency_cm-1": 133, "symmetry": "B1 (∥ a)", "relative_intensity": 7, "raman_active": true, "kinetic_energy": "In 61%, O 20%, Ba 19%"}, {"frequency_cm-1": 134, "symmetry": "A2", "relative_intensity": null, "raman_active": true, "kinetic_energy": "In 78%"}, {"frequency_cm-1": 136, "symmetry": "A1 (∥ c)", "relative_intensity": 28, "raman_active": true, "kinetic_energy": "Ba 40%, In 37%, O 23%"}, {"frequency_cm-1": 137, "symmetry": "B2 (∥ b)", "relative_intensity": 1, "raman_active": true, "kinetic_energy": "In 73%, Ba 17%"}, {"frequency_cm-1": 142, "symmetry": "A1 (∥ c)", "relative_intensity": 4, "raman_active": true, "kinetic_energy": "In 45%, Ba 37%, O 18%"}, {"frequency_cm-1": 146, "symmetry": "A1 (∥ c)", "relative_intensity": 1, "raman_active": true, "kinetic_energy": "Ba 56%, In 31%"}, {"frequency_cm-1": 148, "symmetry": "A2", "relative_intensity": null, "raman_active": true, "kinetic_energy": "In 50%, O 33%, Ba 18%"}, {"frequency_cm-1": 150, "symmetry": "B1 (∥ a)", "relative_intensity": 3, "raman_active": true, "kinetic_energy": "O 81%"}, {"frequency_cm-1": 152, "symmetry": "B2 (∥ b)", "relative_intensity": 8, "raman_active": true, "kinetic_energy": "In 40%, O 33%, Ba 27%"}, {"frequency_cm-1": 153, "symmetry": "A2", "relative_intensity": null, "raman_active": true, "kinetic_energy": "O 61%, In 29%"}, {"frequency_cm-1": 155, "symmetry": "B1 (∥ a)", "relative_intensity": 0, "raman_active": true, "kinetic_energy": "In 70%, O 20%"}, {"frequency_cm-1": 159, "symmetry": "A1 (∥ c)", "relative_intensity": 0, "raman_active": true, "kinetic_energy": "O 56%, In 35%"}, {"frequency_cm-1": 162, "symmetry": "B2 (∥ b)", "relative_intensity": 2, "raman_active": true, "kinetic_energy": "O 67%, In 23%"}, {"frequency_cm-1": 165, "symmetry": "A2", "relative_intensity": null, "raman_active": true, "kinetic_energy": "O 55%, In 39%"}, {"frequency_cm-1": 166, "symmetry": "B2 (∥ b)", "relative_intensity": 0, "raman_active": true, "kinetic_energy": "In 45%, O 40%, Ba 16%"}, {"frequency_cm-1": 168, "symmetry": "A1 (∥ c)", "relative_intensity": 0, "raman_active": true, "kinetic_energy": "O 48%, In 46%"}, {"frequency_cm-1": 173, "symmetry": "B2 (∥ b)", "relative_intensity": 0, "raman_active": true, "kinetic_energy": "In 59%, O 37%"}, {"frequency_cm-1": 174, "symmetry": "A2", "relative_intensity": null, "raman_active": true, "kinetic_energy": "O 61%, In 37%"}, {"frequency_cm-1": 176, "symmetry": "B1 (∥ a)", "relative_intensity": 31, "raman_active": true, "kinetic_energy": "O 74%, In 24%"}, {"frequency_cm-1": 178, "symmetry": "A2", "relative_intensity": null, "raman_active": true, "kinetic_energy": "In 51%, O 43%"}, {"frequency_cm-1": 178, "symmetry": "A1 (∥ c)", "relative_intensity": 0, "raman_active": true, "kinetic_energy": "O 72%, In 24%"}, {"frequency_cm-1": 181, "symmetry": "B1 (∥ a)", "relative_intensity": 10, "raman_active": true, "kinetic_energy": "O 71%, In 25%"}, {"frequency_cm-1": 183, "symmetry": "A1 (∥ c)", "relative_intensity": 0, "raman_active": true, "kinetic_energy": "In 60%, O 30%"}, {"frequency_cm-1": 185, "symmetry": "B1 (∥ a)", "relative_intensity": 0, "raman_active": true, "kinetic_energy": "In 62%, O 32%"}, {"frequency_cm-1": 185, "symmetry": "B2 (∥ b)", "relative_intensity": 4, "raman_active": true, "kinetic_energy": "O 81%"}, {"frequency_cm-1": 187, "symmetry": "A2", "relative_intensity": null, "raman_active": true, "kinetic_energy": "In 69%, O 28%"}, {"frequency_cm-1": 191, "symmetry": "B1 (∥ a)", "relative_intensity": 7, "raman_active": true, "kinetic_energy": "O 81%, In 17%"}, {"frequency_cm-1": 192, "symmetry": "A2", "relative_intensity": null, "raman_active": true, "kinetic_energy": "O 59%, In 30%"}, {"frequency_cm-1": 196, "symmetry": "B2 (∥ b)", "relative_intensity": 0, "raman_active": true, "kinetic_energy": "O 82%, In 17%"}, {"frequency_cm-1": 197, "symmetry": "A1 (∥ c)", "relative_intensity": 35, "raman_active": true, "kinetic_energy": "O 70%, In 29%"}, {"frequency_cm-1": 199, "symmetry": "B2 (∥ b)", "relative_intensity": 0, "raman_active": true, "kinetic_energy": "O 44%, In 42%"}, {"frequency_cm-1": 199, "symmetry": "A1 (∥ c)", "relative_intensity": 32, "raman_active": true, "kinetic_energy": "O 58%, In 37%"}, {"frequency_cm-1": 205, "symmetry": "A2", "relative_intensity": null, "raman_active": true, "kinetic_energy": "O 68%, In 30%"}, {"frequency_cm-1": 206, "symmetry": "A1 (∥ c)", "relative_intensity": 5, "raman_active": true, "kinetic_energy": "In 50%, O 48%"}, {"frequency_cm-1": 214, "symmetry": "A2", "relative_intensity": null, "raman_active": true, "kinetic_energy": "O 78%, In 18%"}, {"frequency_cm-1": 219, "symmetry": "B1 (∥ a)", "relative_intensity": 23, "raman_active": true, "kinetic_energy": "O 80%, In 20%"}, {"frequency_cm-1": 220, "symmetry": "A2", "relative_intensity": null, "raman_active": true, "kinetic_energy": "In 79%, O 19%"}, {"frequency_cm-1": 227, "symmetry": "B1 (∥ a)", "relative_intensity": 3, "raman_active": true, "kinetic_energy": "O 88%"}, {"frequency_cm-1": 228, "symmetry": "B2 (∥ b)", "relative_intensity": 0, "raman_active": true, "kinetic_energy": "In 53%, O 43%"}, {"frequency_cm-1": 231, "symmetry": "B2 (∥ b)", "relative_intensity": 0, "raman_active": true, "kinetic_energy": "O 61%, In 37%"}, {"frequency_cm-1": 231, "symmetry": "A2", "relative_intensity": null, "raman_active": true, "kinetic_energy": "O 67%, In 31%"}, {"frequency_cm-1": 235, "symmetry": "A1 (∥ c)", "relative_intensity": 0, "raman_active": true, "kinetic_energy": "O 68%, In 32%"}, {"frequency_cm-1": 238, "symmetry": "A1 (∥ c)", "relative_intensity": 47, "raman_active": true, "kinetic_energy": "O 85%"}, {"frequency_cm-1": 241, "symmetry": "A2", "relative_intensity": null, "raman_active": true, "kinetic_energy": "In 49%, O 48%"}, {"frequency_cm-1": 242, "symmetry": "B2 (∥ b)", "relative_intensity": 8, "raman_active": true, "kinetic_energy": "O 68%, In 31%"}, {"frequency_cm-1": 249, "symmetry": "B1 (∥ a)", "relative_intensity": 0, "raman_active": true, "kinetic_energy": "O 94%"}, {"frequency_cm-1": 254, "symmetry": "B1 (∥ a)", "relative_intensity": 77, "raman_active": true, "kinetic_energy": "O 88%"}, {"frequency_cm-1": 257, "symmetry": "A1 (∥ c)", "relative_intensity": 35, "raman_active": true, "kinetic_energy": "O 95%"}, {"frequency_cm-1": 259, "symmetry": "B2 (∥ b)", "relative_intensity": 18, "raman_active": true, "kinetic_energy": "O 93%"}, {"frequency_cm-1": 263, "symmetry": "A2", "relative_intensity": null, "raman_active": true, "kinetic_energy": "O 92%"}, {"frequency_cm-1": 272, "symmetry": "B1 (∥ a)", "relative_intensity": 2, "raman_active": true, "kinetic_energy": "In 75%, O 19%"}, {"frequency_cm-1": 273, "symmetry": "A1 (∥ c)", "relative_intensity": 0, "raman_active": true, "kinetic_energy": "In 73%, O 20%"}, {"frequency_cm-1": 274, "symmetry": "B1 (∥ a)", "relative_intensity": 29, "raman_active": true, "kinetic_energy": "O 86%"}, {"frequency_cm-1": 275, "symmetry": "A2", "relative_intensity": null, "raman_active": true, "kinetic_energy": "O 85%"}, {"frequency_cm-1": 276, "symmetry": "B2 (∥ b)", "relative_intensity": 36, "raman_active": true, "kinetic_energy": "O 91%"}, {"frequency_cm-1": 284, "symmetry": "B2 (∥ b)", "relative_intensity": 100, "raman_active": true, "kinetic_energy": "O 89%"}, {"frequency_cm-1": 298, "symmetry": "A1 (∥ c)", "relative_intensity": 0, "raman_active": true, "kinetic_energy": "O 94%"}, {"frequency_cm-1": 316, "symmetry": "A1 (∥ c)", "relative_intensity": 37, "raman_active": true, "kinetic_energy": "O 85%, In 15%", "motion": "stretches In–O"}, {"frequency_cm-1": 324, "symmetry": "B1 (∥ a)", "relative_intensity": 16, "raman_active": true, "kinetic_energy": "O 94%"}, {"frequency_cm-1": 331, "symmetry": "A2", "relative_intensity": null, "raman_active": true, "kinetic_energy": "O 97%", "motion": "stretches In–O"}, {"frequency_cm-1": 336, "symmetry": "A1 (∥ c)", "relative_intensity": 30, "raman_active": true, "kinetic_energy": "O 91%", "motion": "stretches In–O"}, {"frequency_cm-1": 345, "symmetry": "B2 (∥ b)", "relative_intensity": 50, "raman_active": true, "kinetic_energy": "O 96%"}, {"frequency_cm-1": 351, "symmetry": "B1 (∥ a)", "relative_intensity": 31, "raman_active": true, "kinetic_energy": "O 91%", "motion": "stretches In–O"}, {"frequency_cm-1": 357, "symmetry": "B2 (∥ b)", "relative_intensity": 6, "raman_active": true, "kinetic_energy": "O 95%"}, {"frequency_cm-1": 363, "symmetry": "A2", "relative_intensity": null, "raman_active": true, "kinetic_energy": "O 95%"}, {"frequency_cm-1": 363, "symmetry": "A1 (∥ c)", "relative_intensity": 28, "raman_active": true, "kinetic_energy": "O 92%", "motion": "stretches In–O"}, {"frequency_cm-1": 377, "symmetry": "B2 (∥ b)", "relative_intensity": 0, "raman_active": true, "kinetic_energy": "O 95%", "motion": "stretches In–O"}, {"frequency_cm-1": 381, "symmetry": "B1 (∥ a)", "relative_intensity": 0, "raman_active": true, "kinetic_energy": "O 99%"}, {"frequency_cm-1": 392, "symmetry": "B2 (∥ b)", "relative_intensity": 0, "raman_active": true, "kinetic_energy": "O 97%", "motion": "stretches In–O"}, {"frequency_cm-1": 403, "symmetry": "B1 (∥ a)", "relative_intensity": 3, "raman_active": true, "kinetic_energy": "O 98%", "motion": "stretches In–O"}, {"frequency_cm-1": 416, "symmetry": "A2", "relative_intensity": null, "raman_active": true, "kinetic_energy": "O 98%", "motion": "stretches In–O"}, {"frequency_cm-1": 416, "symmetry": "A1 (∥ c)", "relative_intensity": 16, "raman_active": true, "kinetic_energy": "O 96%", "motion": "stretches In–O"}, {"frequency_cm-1": 444, "symmetry": "B1 (∥ a)", "relative_intensity": 22, "raman_active": true, "kinetic_energy": "O 94%", "motion": "stretches In–O"}, {"frequency_cm-1": 460, "symmetry": "A2", "relative_intensity": null, "raman_active": true, "kinetic_energy": "O 95%", "motion": "stretches In–O"}, {"frequency_cm-1": 460, "symmetry": "A1 (∥ c)", "relative_intensity": 0, "raman_active": true, "kinetic_energy": "O 100%", "motion": "stretches In–O"}, {"frequency_cm-1": 473, "symmetry": "A2", "relative_intensity": null, "raman_active": true, "kinetic_energy": "O 96%", "motion": "stretches In–O"}, {"frequency_cm-1": 481, "symmetry": "B1 (∥ a)", "relative_intensity": 9, "raman_active": true, "kinetic_energy": "O 93%", "motion": "stretches In–O"}, {"frequency_cm-1": 488, "symmetry": "B2 (∥ b)", "relative_intensity": 1, "raman_active": true, "kinetic_energy": "O 91%", "motion": "stretches In–O"}, {"frequency_cm-1": 506, "symmetry": "B2 (∥ b)", "relative_intensity": 46, "raman_active": true, "kinetic_energy": "O 90%", "motion": "stretches In–O"}, {"frequency_cm-1": 510, "symmetry": "A1 (∥ c)", "relative_intensity": 2, "raman_active": true, "kinetic_energy": "O 94%", "motion": "stretches In–O"}, {"frequency_cm-1": 522, "symmetry": "A2", "relative_intensity": null, "raman_active": true, "kinetic_energy": "O 93%", "motion": "stretches In–O"}, {"frequency_cm-1": 526, "symmetry": "B1 (∥ a)", "relative_intensity": 0, "raman_active": true, "kinetic_energy": "O 91%", "motion": "stretches In–O"}, {"frequency_cm-1": 530, "symmetry": "B2 (∥ b)", "relative_intensity": 10, "raman_active": true, "kinetic_energy": "O 95%", "motion": "stretches In–O"}, {"frequency_cm-1": 536, "symmetry": "A2", "relative_intensity": null, "raman_active": true, "kinetic_energy": "O 92%", "motion": "stretches In–O"}, {"frequency_cm-1": 544, "symmetry": "A1 (∥ c)", "relative_intensity": 5, "raman_active": true, "kinetic_energy": "O 95%", "motion": "stretches In–O"}, {"frequency_cm-1": 550, "symmetry": "B2 (∥ b)", "relative_intensity": 76, "raman_active": true, "kinetic_energy": "O 94%", "motion": "stretches In–O"}, {"frequency_cm-1": 552, "symmetry": "A2", "relative_intensity": null, "raman_active": true, "kinetic_energy": "O 98%", "motion": "stretches In–O"}, {"frequency_cm-1": 566, "symmetry": "A2", "relative_intensity": null, "raman_active": true, "kinetic_energy": "O 95%", "motion": "stretches In–O"}, {"frequency_cm-1": 574, "symmetry": "B1 (∥ a)", "relative_intensity": 4, "raman_active": true, "kinetic_energy": "O 94%", "motion": "stretches In–O"}, {"frequency_cm-1": 577, "symmetry": "B2 (∥ b)", "relative_intensity": 5, "raman_active": true, "kinetic_energy": "O 98%", "motion": "stretches In–O"}, {"frequency_cm-1": 578, "symmetry": "A2", "relative_intensity": null, "raman_active": true, "kinetic_energy": "O 98%", "motion": "stretches In–O"}, {"frequency_cm-1": 588, "symmetry": "B2 (∥ b)", "relative_intensity": 0, "raman_active": true, "kinetic_energy": "O 95%", "motion": "stretches In–O"}, {"frequency_cm-1": 594, "symmetry": "A1 (∥ c)", "relative_intensity": 0, "raman_active": true, "kinetic_energy": "O 94%", "motion": "stretches In–O"}, {"frequency_cm-1": 595, "symmetry": "B1 (∥ a)", "relative_intensity": 0, "raman_active": true, "kinetic_energy": "O 99%", "motion": "stretches In–O"}, {"frequency_cm-1": 616, "symmetry": "A1 (∥ c)", "relative_intensity": 2, "raman_active": true, "kinetic_energy": "O 93%", "motion": "stretches In–O"}, {"frequency_cm-1": 644, "symmetry": "A1 (∥ c)", "relative_intensity": 63, "raman_active": true, "kinetic_energy": "O 93%", "motion": "stretches In–O"}, {"frequency_cm-1": 651, "symmetry": "B1 (∥ a)", "relative_intensity": 64, "raman_active": true, "kinetic_energy": "O 93%", "motion": "stretches In–O"}, {"frequency_cm-1": 710, "symmetry": "B2 (∥ b)", "relative_intensity": 0, "raman_active": true, "kinetic_energy": "O 95%", "motion": "stretches In–O"}, {"frequency_cm-1": 727, "symmetry": "A2", "relative_intensity": null, "raman_active": true, "kinetic_energy": "O 95%", "motion": "stretches In–O"}, {"frequency_cm-1": 730, "symmetry": "B1 (∥ a)", "relative_intensity": 1, "raman_active": true, "kinetic_energy": "O 100%", "motion": "stretches In–O"}]}, "ground_state": {"method": "r²SCAN", "program": "dft", "energy_above_hull_meV_per_atom": 32, "magnetic_order": "none"}, "notes_on_the_results": {"notes": ["The Born charges, as means over directions and each element's atoms, are 2.67 for Ba, 3.21 for In and −2.30 for O. A line's dipole needn't follow from the mean Born charges, since their principal values run from −2.95 to −1.73 for O."]}, "run_times": {"this_property": ["r²SCAN DFPT Γ-point phonons, permittivity and Born charges with their ground state (46 atoms, 40 k-points, 80-point k-mesh for the density and further k-points of its own for the field's response): 24 min on 16 vCPUs (AMD EPYC)."]}}